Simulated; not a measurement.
{"formula": "KMnCrF6", "space_group": "P-31c", "property": "orbital make-up of the electronic states", "method": {"name": "r²SCAN+U (U = 1.7 eV on Mn and 1 eV on Cr), with Löwdin's projections of the states", "program": "our DFT code", "known_error": "In our tests on eleven compounds of Cr to Ni, VASP's U, which acts on other orbitals than our DFT code's, gave the d states 1 to 9 points more of the valence edge, in one made the lowest empty state another band's, and moved the d states' centre up by up to 0.4 eV and the anion's p down by up to 0.6 in the five where those were compared, while another choice of orbitals often changes a share by 10 to 60% of itself."}, "notes": ["Our DFT code projects the states on free atoms' orbitals, made orthogonal by Löwdin's method, and our own script averages over energy, so counts and shares are approximate.", "A shell's centre is the mean energy of the middle 80% of its filled states, over all its element's atoms, and its marks are the means around their 10% and 90% points. Its count includes its share of the bonds, so a formally empty shell has one too.", "What a shell has below the lowest energy that is counted, as in the 2s bands of N, O and F, is left out, so its count can be short.", "Energies are from the valence-band top, and states are counted down to −12 eV, or −17 for K 3p. A shell may have gaps between its marks, so its centre is a mean and needn't be a level. Weight in a distant band can pull a mark far out, and the centre too.", "The U lowers the filled states of the shell that it acts on and raises the empty ones, so these figures depend on its size.", "The shares of the highest filled and the lowest empty state are means over any states that are degenerate with them. Those within 0.3 eV can differ, since a flatter band nearby can outweigh that state.", "The rest of the states lies in shells that aren't named, such as most elements' outer s, or in no orbital, as between the atoms. Most metals' empty p shells aren't projected on, so their neighbours' counts and shares take in part of that weight.", "The remaining notes are on the crystal's structure and ground state.", "In our tests on five chlorides and bromides, the gap in r²SCAN with a U was up to 1.5 eV too narrow. We have tested no fluoride, whose gap may be several eV too narrow.", "r²SCAN+U can choose the wrong magnetic order, or give one to a crystal that really has none."], "caution": "The crystal's structure or ground state is in some doubt; see the notes after the results.", "structure": {"cell": {"a": 5.43, "c": 11.156}, "sites": [["K", "2b", 0, 0, 0], ["Mn", "2c", "1/3", "2/3", 0.25], ["Cr", "2d", "2/3", "1/3", 0.25], ["F", "12i", 0.0284, 0.3861, 0.6541]], "relaxed_in": "r²SCAN+U (U = 1.7 eV on Mn and 1 eV on Cr)", "starting_structure": "a calculated one from the Alexandria database"}, "values": {"filled_shells": {"K 3p": {"electrons_per_atom": 6.0, "centre_eV": -11.4, "lower_mark_eV": -11.4, "upper_mark_eV": -11.4}, "Mn 3d": {"electrons_per_atom": 5.1, "centre_eV": -1.62, "lower_mark_eV": -4.9, "upper_mark_eV": 0.0}, "Cr 3d": {"electrons_per_atom": 3.9, "centre_eV": -2.51, "lower_mark_eV": -5.5, "upper_mark_eV": -0.5}, "F 2p": {"electrons_per_atom": 5.7, "centre_eV": -4.13, "lower_mark_eV": -5.4, "upper_mark_eV": -2.7}}, "shares_within_0.3_eV_of_the_valence_band_top_percent": {"Mn 3d": 59, "F 2p": 30, "Cr 3d": 9, "the rest": 2}, "shares_within_0.3_eV_of_the_conduction_band_bottom_percent": {"Cr 3d": 73, "F 2p": 20, "the rest": 7}, "shares_of_the_highest_filled_state_percent": {"Mn 3d": 55, "F 2p": 31, "Cr 3d": 12, "the rest": 2}, "shares_of_the_lowest_empty_state_percent": {"Cr 3d": 74, "F 2p": 18, "the rest": 7}, "other_spins_edge_below_the_valence_band_top_eV": 2.96, "other_spins_edge_above_the_conduction_band_bottom_eV": 0.86, "top_and_bottom_have_opposite_spins": false}, "ground_state": {"method": "r²SCAN+U", "program": "our DFT code", "energy_above_hull_meV_per_atom": 10, "magnetic_order": "ferromagnetic", "kind_of_order_is_decided_in_this_method": false}, "notes_on_the_results": {"notes": ["The highest energy at which K 3p holds most of the states is −11.34 eV, and the next band begins 5.40 eV above that.", "The remaining notes are on the crystal's structure and ground state.", "The crystal lies 10 meV per atom above another structure of this formula, one from our own calculations in space group F-43m.", "The magnetic order is undecided, since the lowest states are too close to rank with confidence."]}, "run_times": {"this_property": ["Our DFT code, r²SCAN+U single point with density of states (18 atoms, 108 k-points, 720-point k-mesh for the density of states, spin-polarised): 61 s on 16 vCPUs (Intel Xeon)."]}}